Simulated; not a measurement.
{"material": "P-3m1 HfTe₂(0001) on I4/mmm Pa(101)", "family": "joints between two conductors", "design": {"substrate": "Pa", "film": "HfTe2", "fit": 1}, "method": "One abrupt interface between two stoichiometric slabs in vacuum, at 0 K, with the film strained to the substrate. Indices are on the axes of each space group's standard setting. Each crystal was relaxed beforehand in r²SCAN+rVV10 in VASP. The learned potential PET-MAD ranked its faces and endings, and with D3 chose the arrangement, and but for magnetic metals and some other magnets set the film's thinning and inner displacements and each slab's far face, which DFT holds as they are. r²SCAN+rVV10 in our DFT code (PAW, 480 eV, dipole correction) relaxed up to 6 Å on each side of the interface, and the same atoms of each slab alone, for up to three pairs of endings. The values are those of the pair with the highest work of separation less the cost of its two cuts, which is the potential's less what the bare slabs gain in DFT.", "check_against_measurements": {"summary": "The works were compared with published values for 30 pairs. The 6 pairs of solid elements, whose values rest on estimated surface energies, were 0.27 J/m² off (root mean square), but the 24 of a metal on a carbide, nitride or boride, mostly measured as liquid drops and then raised by 28% (the median by which the solid metals' calculated surface energies exceed their liquids' measured surface tensions), were 1.3 J/m² too high on average, and their differences hardly beat predicting none (1.15 against 1.26 J/m²). The work functions of 41 faces, nearly all of elements, were 0.31 eV off, and 0.11 eV too low on average. Works between other compounds, and the distance, are unchecked. About a fifth of the library was added after this comparison: most of its magnets, ordered alloys and semimetals, every crystal of over 24 atoms, and those with Pr, Nd or a noble gas.", "properties": {"work of separation": {"bar": "missed, with an error in a change of 1.18 J/m², against a bar of 0.45 and 1.44 for predicting no change", "least_change_taken_as_resolved": "1.45 J/m²"}, "contact potential": {"bar": "missed, with an error in a change of 0.41 eV, against a bar of 0.30 and 0.82 for predicting no change", "least_change_taken_as_resolved": "0.45 eV"}}}, "warnings": ["Nothing tests how far the two crystals would react in time, or whether this interface could be grown. Other faces, endings or oxygen contents can give very different values."], "caution": "Some of these results are doubtful; see the notes after them.", "substrate": {"formula": "Pa", "space_group": "I4/mmm", "lattice_lengths_A": [3.911, 3.911, 3.18], "face": "(101)", "cells_in_the_ending": 1, "outer_planes_before_relaxing": "Pa, Pa at 2.5 Å", "bare_work_function_eV": 3.56}, "film": {"formula": "HfTe2", "space_group": "P-3m1", "lattice_lengths_A": [3.964, 3.964, 6.768], "face": "(0001)", "cells_in_the_ending": 1, "outer_planes_before_relaxing": "Te, Hf at 1.7 Å", "on_the_relaxed_bare_face": "each element's outermost atom lies at a depth of 0.0 Å for Te and 1.7 Å for Hf", "note": "The lattice lengths are the unstrained crystal's, and the bare levels the strained film's.", "bare_work_function_eV": 4.86}, "fit": "5 cells of HfTe₂(0001) on 7 of Pa(101), with [11-20] along [010], in 69.0 Å² and 65 atoms; the film is strained by +2.8% and −1.3% in the plane and −0.7% along its normal", "values": {"work_of_separation_J_per_m2": 1.37, "shortest_distance_across_A": 3.12, "contact_potential_eV": 1.3}, "standard_errors": {}, "definitions": {"work_of_separation_J_per_m2": "The energy to part the interface into two relaxed slabs, with the film still strained.", "shortest_distance_across_A": "The shortest distance between an atom of the substrate and one of the film.", "contact_potential_eV": "The film's work function less the substrate's, on the bare faces that join."}, "search": ["the learned potential PET-MAD, with D3's dispersion, relaxed 32 placings, and has a work of separation of 1.58 J/m² for this one", "HfTe₂ ends, before relaxing and in one cell of its face, in Te, Hf at 1.7 Å"], "other_endings": [], "bonding": "shortest distance across 3.12 Å (Te–Pa, the film's atom first); contacts within 1.17 times their covalent radii and 0.7 Å of both atoms' shortest: Te–Pa 18.8 per nm² at 3.12–3.79 Å", "structure": {"cell_A": [[-2.397, 3.09, 0.0], [-15.138, -9.27, 0.0], [0.0, 0.0, 35.84]], "symbols": "Pa Pa Pa Pa Pa Pa Pa Pa Pa Pa Pa Pa Pa Pa Pa Pa Pa Pa Pa Pa Pa Pa Pa Pa Pa Pa Pa Pa Pa Pa Pa Pa Pa Pa Pa Te Hf Te Te Hf Te Te Hf Te Te Hf Te Te Hf Te Te Hf Te Te Hf Te Te Hf Te Te Hf Te Te Hf Te", "substrate_atoms": 35, "positions_from_the_learned_potential_A": [[-11.62, -4.03, 6.53], [-13.51, -5.52, 8.94], [-11.18, -3.72, 11.44], [-12.65, -5.27, 14.15], [-14.66, -6.96, 16.94], [-8.43, -4.03, 6.53], [-10.32, -5.52, 8.94], [-7.98, -3.72, 11.44], [-9.14, -5.06, 13.74], [-11.03, -6.51, 16.82], [-7.63, -0.94, 6.53], [-9.53, -2.43, 8.94], [-7.19, -0.63, 11.44], [-8.75, -1.68, 14.58], [-10.67, -3.77, 16.48], [-4.44, -0.94, 6.53], [-6.34, -2.43, 8.94], [-4.0, -0.63, 11.44], [-5.66, -2.08, 13.97], [-7.14, -3.52, 16.87], [-3.65, 2.15, 6.53], [-5.54, 0.66, 8.94], [-3.21, 2.46, 11.44], [-4.8, 1.04, 13.7], [-6.11, -0.02, 16.78], [-15.6, -7.12, 6.53], [-2.35, 0.66, 8.94], [-15.16, -6.81, 11.44], [-1.37, 1.17, 13.74], [-3.31, -0.41, 16.08], [-12.41, -7.12, 6.53], [-14.3, -8.61, 8.94], [-11.97, -6.81, 11.44], [-15.41, -4.95, 14.13], [-0.36, -0.11, 15.92], [-11.09, -6.6, 29.31], [-11.33, -4.32, 27.57], [-13.18, -5.74, 25.84], [-11.08, -6.58, 22.36], [-11.09, -4.11, 20.95], [-13.01, -5.59, 19.19], [-15.08, -7.21, 29.31], [-15.32, -4.94, 27.57], [-17.17, -6.36, 25.84], [-14.98, -7.13, 22.53], [-15.47, -5.03, 20.67], [-17.26, -6.48, 18.94], [-3.92, 1.44, 29.31], [-1.77, 0.63, 27.57], [-3.62, -0.8, 25.84], [-3.83, 1.51, 22.58], [-1.66, 0.7, 20.9], [-3.66, -0.76, 19.17], [-5.51, -2.27, 29.31], [-5.76, 0.01, 27.57], [-7.6, -1.42, 25.84], [-5.5, -2.2, 22.67], [-5.75, 0.1, 21.01], [-7.57, -1.39, 19.21], [-9.5, -2.89, 29.31], [-7.35, -3.7, 27.57], [-9.19, -5.13, 25.84], [-9.41, -2.81, 22.76], [-7.34, -3.68, 21.01], [-9.04, -4.99, 19.04]], "relaxed_positions_A": [[-11.62, -4.03, 6.53], [-13.51, -5.52, 8.94], [-11.18, -3.72, 11.44], [-12.75, -4.92, 13.93], [-14.63, -6.39, 16.31], [-8.43, -4.03, 6.53], [-10.32, -5.52, 8.94], [-7.98, -3.72, 11.44], [-9.54, -4.88, 13.96], [-11.32, -6.34, 16.35], [-7.63, -0.94, 6.53], [-9.53, -2.43, 8.94], [-7.19, -0.63, 11.44], [-8.76, -1.83, 13.93], [-10.59, -3.29, 16.26], [-4.44, -0.94, 6.53], [-6.34, -2.43, 8.94], [-4.0, -0.63, 11.44], [-5.57, -1.82, 13.86], [-7.27, -3.23, 16.42], [-3.65, 2.15, 6.53], [-5.54, 0.66, 8.94], [-3.21, 2.46, 11.44], [-4.77, 1.28, 13.79], [-6.51, -0.06, 16.15], [-15.6, -7.12, 6.53], [-2.35, 0.66, 8.94], [-15.16, -6.81, 11.44], [-1.59, 1.26, 13.82], [-3.35, -0.1, 16.07], [-12.41, -7.12, 6.53], [-14.3, -8.61, 8.94], [-11.97, -6.81, 11.44], [-15.95, -4.91, 13.85], [-0.12, -0.11, 16.1], [-11.09, -6.21, 29.31], [-11.34, -3.93, 27.57], [-13.18, -5.36, 25.84], [-10.96, -6.09, 22.42], [-11.21, -3.8, 20.7], [-13.07, -5.26, 18.92], [-15.08, -6.83, 29.31], [-15.32, -4.55, 27.57], [-17.17, -5.98, 25.84], [-14.94, -6.72, 22.47], [-15.17, -4.42, 20.77], [-17.1, -5.94, 19.15], [-3.93, 1.82, 29.31], [-1.78, 1.01, 27.57], [-3.62, -0.42, 25.84], [-3.91, 1.82, 22.58], [-1.73, 1.04, 20.94], [-3.58, -0.39, 19.17], [-5.52, -1.89, 29.31], [-5.76, 0.39, 27.57], [-7.61, -1.04, 25.84], [-5.54, -1.91, 22.55], [-5.82, 0.35, 20.86], [-7.58, -1.01, 18.97], [-9.5, -2.51, 29.31], [-7.35, -3.32, 27.57], [-9.2, -4.74, 25.84], [-9.45, -2.45, 22.49], [-7.36, -3.31, 20.76], [-9.12, -4.65, 18.84]], "largest_force_eV_per_A": 0.243}, "notes_on_the_results": {"warnings": ["HfTe₂ has few states at its Fermi level, which its faces, strain or doping can therefore move, and it's calculated without spin–orbit coupling.", "Relaxation hadn't settled in the joined cell (0.24 eV/Å)."]}, "run_times": ["structure search with the learned potential PET-MAD and D3 (65 atoms): 163 s on 16 vCPUs (AMD EPYC).", "r²SCAN+rVV10 relaxation of a slab in our DFT code, 4 runs (35 to 65 atoms): 2,059 to 3,905 s each on 16 vCPUs (Intel Xeon).", "r²SCAN+rVV10 single point of a slab in our DFT code (65 atoms): 2,755 s on 60 vCPUs (Intel Xeon).", "r²SCAN+rVV10 single point of a slab in our DFT code (35 atoms): 1,435 s on 16 vCPUs (Intel Xeon).", "r²SCAN+rVV10 relaxation of a slab in our DFT code (30 atoms): 43 s on 16 vCPUs (Intel Xeon).", "r²SCAN+rVV10 single point of a slab in our DFT code (30 atoms): 128 s on 16 vCPUs (Intel Xeon)."]}